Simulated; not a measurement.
{"material": "amorphous SiO₂/largely crystalline HfO₂ with an oxide layer of Mg, at 10.9×10¹⁴ cations/cm²", "family": "thinner and thicker dipole layers between amorphous silica and largely crystalline hafnia", "design": {"dopant": "Mg", "codopant": null, "share": 50, "cations": 12}, "added_cations_1e14_per_cm2": {"Mg": 10.88}, "method": "Learned potentials made this structure. NEP89 quenched the two films, and PET-MAD relaxed them, and then, with every mass set to 25 u, melted the middle of the stack at 5000 K, held it at 3200 K for 4.5 ps, cooled it to 1400 K in 9 ps and then to 100 K, and relaxed it. r²SCAN at 500 eV (PAW, Γ point, dipole correction) then relaxed it for up to 12 steps, towards 0.12 eV/Å. Atoms tagged 0 stayed where the potentials put them, and those tagged 2 moved as one body. The undoped stacks' and crystalline oxides' values were calculated beforehand in the DFT code, with the same PAW files. A threshold shift is the vacuum step of a blank, which is the same stack with a layer of HfO₂, less this stack's. The blank's layer has as many cations as this one. What HSE06 adds to the blank is taken from a blank with eight. No cell was tested for whether bonds still join the silica to the hafnia.", "check_against_measurements": "At this dose the method failed its check. With La, Al and Y, mean shifts from the blank were 0.37 V off, where predicting no shift gives 0.29, though the three came out in the measured order. From the stack with no layer, which wasn't the check's zero, they were 0.20 V off. The measured values were interpolated or scaled from other doses, and the other elements and quantities are unchecked at this one. Measured with Mg alone, in other stacks: −0.2 V (Ritzenthaler et al., ICICDT 2015) and −0.5 V (Sato et al., VLSI Symposium 2008), both at unknown doses.", "limits": "There is no silicon channel, gate metal or fixed charge, and the layer was put at the interface by hand. The potentials have no explicit long-range electrostatics. PET-MAD's energies favour large dipoles more than r²SCAN's do, so it probably exaggerates differences between layers. The slab's free faces can set its gap. The melt's height is fixed by an assumed volume for each oxide, which the added thickness mostly repeats.", "note": "This is one small glass. Its step scatters from glass to glass by 0.6 to 1.2 V, depending on the layer, so only the mean of many is a prediction. A state's shares are as the DFT code divides it among the atoms, and another division would give other shares.", "zero_of_the_shifts": "The blank only adds HfO₂ to HfO₂, which should shift nothing, yet its vacuum step lies 0.41 ± 0.05 V from that of the stack with no layer, for an unknown cause. So the zero of these shifts is unsure by about that much, and those from the blank were mostly more negative than the measured ones.", "threshold_shift_of_all_cells_V": {"mean": -0.498, "standard_error": 0.091, "cells": 128, "mean_from_the_stack_with_no_layer": -0.088}, "r2SCAN": {"vacuum_step_hafnia_less_silica_eV": 0.26, "slab_gap_eV": 3.644, "highest_filled_state_shares": {"O": 0.95, "Si": 0.0, "Hf": 0.04, "Mg": 0.02}, "lowest_empty_state_shares": {"O": 0.67, "Si": 0.19, "Hf": 0.03, "Mg": 0.11}, "threshold_shift_V": -2.116, "largest_force_left_eV_per_angstrom": 0.07, "dopants": {"Mg": {"effective_coordination_number": 4.41, "oxygen_bond_angstrom": 2.038, "share_of_its_oxygens_on_Si": 0.54, "share_of_its_oxygens_on_Hf": 0.59}}, "Si_O_Si_bridges": 39, "oxygens_on_one_Si": 18, "O_O_bonds": 0}, "structure_from_the_learned_potentials": {"cell_angstrom": [10.5, 10.5, 29.0], "elements": "O O Si O O Si O Si Si O O O Si O O O O O O O O O O Si O O O O O Si Si O Si Si O O O O Si O O O O Si Si O Si Si Si O O Si Si O Si O O O Si O O O Si O Si O O Si O O O Si O O Hf O O O Hf O Hf O O O O O O Hf O O Hf O O O O O Hf O Hf O Hf O Hf O Hf Hf O Hf Hf Hf O Hf O O Hf O O Hf O Hf O Hf O O O O O O O O Hf Hf O Hf O O O O Hf O Hf O O O Mg Mg O O Mg Mg Mg O O O Mg Mg O O O O O O Mg Mg Mg Mg O Mg", "tags": "101110010000011110111100011001100101111000100010100000101101001000011010121221211211122112111121122211222212222121212122112212211112111222211212111111111111111111111111", "positions_angstrom": [[6.254, 7.292, 10.931], [4.267, 9.809, 8.81], [2.445, 2.461, 13.131], [1.781, 2.864, 11.64], [2.668, 1.11, 10.015], [1.011, 0.326, 6.762], [6.202, 9.382, 6.889], [7.36, 6.858, 13.919], [4.406, 6.244, 7.231], [1.91, 1.123, 5.661], [3.037, 5.492, 7.622], [6.726, 3.792, 5.202], [10.164, 8.204, 6.65], [1.154, 6.598, 10.176], [7.75, 8.393, 14.267], [1.126, 8.028, 12.428], [9.234, 3.882, 11.158], [7.624, 4.59, 7.62], [2.238, 9.015, 10.262], [5.288, 9.191, 12.597], [2.935, 3.952, 13.721], [4.131, 3.321, 10.363], [8.337, 10.475, 7.88], [10.288, 6.881, 9.191], [7.386, 8.302, 8.928], [1.761, 3.745, 9.345], [8.228, 8.953, 11.531], [5.408, 3.419, 7.483], [9.9, 5.67, 8.185], [5.19, 7.653, 12.119], [7.475, 5.043, 16.53], [10.489, 1.35, 7.468], [3.357, 1.663, 6.188], [2.058, 7.699, 11.159], [8.288, 2.269, 6.548], [6.464, 0.925, 13.851], [3.574, 7.265, 11.73], [5.523, 6.252, 18.214], [7.725, 7.882, 10.46], [9.252, 4.658, 5.698], [2.946, 2.609, 7.469], [0.332, 9.541, 6.037], [5.795, 6.721, 13.369], [2.288, 4.052, 7.797], [7.985, 3.82, 6.23], [8.599, 2.178, 9.184], [8.048, 3.04, 10.476], [4.647, 9.438, 7.269], [2.778, 10.182, 9.312], [0.233, 6.815, 6.015], [1.908, 10.267, 7.987], [6.268, 4.406, 8.473], [8.918, 1.454, 7.786], [4.84, 5.424, 5.865], [7.13, 2.338, 13.432], [10.433, 8.205, 8.264], [8.632, 6.467, 12.977], [6.755, 3.926, 9.936], [7.622, 9.087, 7.543], [9.047, 6.904, 10.223], [4.16, 0.255, 6.416], [5.475, 5.844, 8.44], [2.704, 2.691, 10.276], [4.175, 7.852, 7.022], [10.364, 5.351, 6.653], [8.543, 8.26, 6.49], [1.026, 4.237, 6.796], [1.619, 4.928, 14.171], [1.36, 1.886, 14.122], [4.233, 2.712, 5.272], [7.204, 2.22, 11.679], [5.255, 3.833, 5.887], [8.14, 6.101, 17.711], [6.651, 0.788, 23.738], [1.672, 10.036, 16.336], [6.654, 4.288, 23.748], [1.4, 0.786, 23.739], [3.295, 4.027, 16.524], [2.696, 9.529, 23.37], [0.465, 9.288, 17.993], [6.879, 5.993, 19.702], [9.421, 2.536, 21.979], [0.352, 5.978, 18.045], [0.133, 0.857, 16.256], [2.33, 6.262, 14.757], [9.093, 7.788, 23.791], [6.699, 6.035, 21.786], [4.459, 4.405, 18.162], [5.48, 4.434, 20.103], [6.696, 9.538, 21.781], [1.712, 6.019, 19.68], [7.947, 1.014, 19.24], [2.746, 4.115, 19.41], [5.544, 7.793, 20.202], [6.7, 2.545, 21.784], [2.811, 7.803, 20.047], [9.59, 4.321, 18.351], [1.448, 6.032, 21.786], [2.698, 2.532, 23.372], [6.652, 7.789, 23.74], [7.028, 9.77, 19.554], [8.03, 4.251, 19.557], [7.948, 9.535, 23.365], [4.168, 9.531, 21.979], [0.034, 0.786, 22.265], [7.948, 2.534, 23.369], [7.581, 5.835, 15.135], [7.948, 6.035, 23.372], [2.697, 6.03, 23.374], [0.033, 7.785, 22.266], [3.841, 7.782, 23.796], [4.284, 0.708, 18.356], [3.846, 4.28, 23.798], [5.96, 4.475, 16.53], [5.282, 7.782, 22.269], [0.275, 7.748, 20.064], [4.17, 6.033, 21.986], [9.727, 8.537, 13.443], [1.4, 7.782, 23.742], [0.037, 4.286, 22.269], [2.782, 0.867, 19.684], [1.626, 9.515, 19.667], [9.093, 0.783, 23.79], [9.42, 9.536, 21.973], [2.966, 9.351, 17.982], [3.841, 0.777, 23.792], [1.45, 2.542, 21.785], [3.058, 9.613, 14.856], [0.308, 4.335, 20.164], [5.517, 9.534, 18.132], [4.307, 7.846, 18.644], [5.287, 4.285, 22.273], [0.64, 5.033, 12.893], [1.508, 2.495, 19.726], [0.388, 2.773, 18.068], [4.173, 2.535, 21.985], [1.446, 9.533, 21.782], [9.096, 4.283, 23.792], [5.282, 0.783, 22.266], [8.552, 3.85, 16.692], [9.437, 7.789, 18.418], [1.404, 4.285, 23.747], [5.491, 0.662, 20.136], [9.421, 6.035, 21.982], [1.544, 2.583, 16.266], [5.179, 2.885, 11.848], [3.809, 1.655, 12.856], [8.606, 2.789, 13.889], [4.677, 4.079, 15.05], [2.173, 8.061, 14.14], [9.582, 0.557, 18.12], [0.464, 8.632, 15.001], [0.291, 0.716, 20.053], [5.148, 2.49, 18.238], [4.479, 0.042, 13.817], [9.967, 1.372, 14.459], [3.025, 6.281, 18.056], [2.822, 1.16, 16.872], [0.83, 4.318, 15.446], [8.393, 9.366, 17.964], [5.966, 3.477, 13.58], [8.085, 7.701, 19.856], [9.213, 4.581, 13.143], [0.62, 4.48, 11.005], [1.929, 5.551, 16.629], [7.274, 9.891, 12.976], [9.303, 10.393, 13.415], [6.714, 2.526, 19.753]]}, "structure_after_r2SCAN": {"cell_angstrom": [10.5, 10.5, 29.0], "elements": "O O Si O O Si O Si Si O O O Si O O O O O O O O O O Si O O O O O Si Si O Si Si O O O O Si O O O O Si Si O Si Si Si O O Si Si O Si O O O Si O O O Si O Si O O Si O O O Si O O Hf O O O Hf O Hf O O O O O O Hf O O Hf O O O O O Hf O Hf O Hf O Hf O Hf Hf O Hf Hf Hf O Hf O O Hf O O Hf O Hf O Hf O O O O O O O O Hf Hf O Hf O O O O Hf O Hf O O O Mg Mg O O Mg Mg Mg O O O Mg Mg O O O O O O Mg Mg Mg Mg O Mg", "tags": "101110010000011110111100011001100101111000100010100000101101001000011010121221211211122112111121122211222212222121212122112212211112111222211212111111111111111111111111", "positions_angstrom": [[6.24, 7.226, 10.879], [4.267, 9.809, 8.81], [2.362, 2.363, 13.054], [1.698, 2.802, 11.577], [2.673, 1.1, 9.991], [1.011, 0.326, 6.762], [6.202, 9.382, 6.889], [7.356, 6.766, 13.823], [4.406, 6.244, 7.231], [1.91, 1.123, 5.661], [3.037, 5.492, 7.622], [6.726, 3.792, 5.202], [10.164, 8.204, 6.65], [1.165, 6.588, 10.114], [7.714, 8.282, 14.268], [1.088, 8.0, 12.357], [9.158, 3.846, 11.186], [7.624, 4.59, 7.62], [2.242, 8.997, 10.247], [5.264, 9.121, 12.538], [2.858, 3.854, 13.633], [4.081, 3.333, 10.338], [8.337, 10.475, 7.88], [10.288, 6.881, 9.191], [7.386, 8.302, 8.928], [1.722, 3.731, 9.318], [8.182, 8.925, 11.514], [5.408, 3.419, 7.483], [9.9, 5.67, 8.185], [5.173, 7.585, 12.069], [7.399, 4.951, 16.372], [10.489, 1.35, 7.468], [3.357, 1.663, 6.188], [2.05, 7.662, 11.119], [8.288, 2.269, 6.548], [6.39, 0.868, 13.81], [3.561, 7.199, 11.659], [5.404, 6.279, 18.052], [7.709, 7.841, 10.451], [9.252, 4.658, 5.698], [2.946, 2.609, 7.469], [0.332, 9.541, 6.037], [5.784, 6.642, 13.301], [2.288, 4.052, 7.797], [7.985, 3.82, 6.23], [8.599, 2.178, 9.184], [8.002, 2.998, 10.485], [4.647, 9.438, 7.269], [2.776, 10.168, 9.311], [0.233, 6.815, 6.015], [1.908, 10.267, 7.987], [6.268, 4.406, 8.473], [8.918, 1.454, 7.786], [4.84, 5.424, 5.865], [7.055, 2.281, 13.394], [10.433, 8.205, 8.264], [8.629, 6.472, 12.844], [6.726, 3.894, 9.922], [7.622, 9.087, 7.543], [9.045, 6.888, 10.206], [4.16, 0.255, 6.416], [5.475, 5.844, 8.44], [2.663, 2.679, 10.25], [4.175, 7.852, 7.022], [10.364, 5.351, 6.653], [8.543, 8.26, 6.49], [1.026, 4.237, 6.796], [1.574, 4.882, 14.05], [1.264, 1.79, 14.022], [4.233, 2.712, 5.272], [7.139, 2.144, 11.635], [5.255, 3.833, 5.887], [8.04, 6.075, 17.483], [6.507, 0.818, 23.568], [1.609, 10.039, 16.21], [6.51, 4.318, 23.578], [1.256, 0.816, 23.569], [3.15, 4.009, 16.407], [2.551, 9.558, 23.2], [0.367, 9.269, 17.838], [6.751, 6.017, 19.548], [9.277, 2.566, 21.809], [0.231, 5.988, 17.87], [0.064, 0.846, 16.184], [2.31, 6.195, 14.632], [8.948, 7.818, 23.621], [6.555, 6.064, 21.616], [4.335, 4.44, 18.037], [5.345, 4.461, 19.929], [6.552, 9.568, 21.611], [1.582, 6.074, 19.526], [7.823, 1.01, 19.119], [2.63, 4.167, 19.276], [5.426, 7.845, 20.025], [6.556, 2.574, 21.614], [2.693, 7.84, 19.885], [9.484, 4.337, 18.218], [1.304, 6.062, 21.616], [2.554, 2.562, 23.202], [6.508, 7.819, 23.57], [6.894, 9.768, 19.396], [7.905, 4.297, 19.414], [7.803, 9.564, 23.195], [4.024, 9.56, 21.809], [-0.11, 0.816, 22.095], [7.804, 2.564, 23.199], [7.667, 5.586, 14.892], [7.804, 6.065, 23.202], [2.552, 6.06, 23.204], [-0.111, 7.815, 22.096], [3.697, 7.812, 23.626], [4.2, 0.734, 18.172], [3.702, 4.31, 23.628], [5.847, 4.517, 16.36], [5.138, 7.812, 22.099], [0.146, 7.768, 19.893], [4.026, 6.062, 21.816], [9.682, 8.481, 13.388], [1.256, 7.812, 23.572], [-0.107, 4.315, 22.099], [2.657, 0.921, 19.461], [1.506, 9.555, 19.512], [8.948, 0.812, 23.62], [9.275, 9.566, 21.803], [2.857, 9.393, 17.829], [3.696, 0.807, 23.622], [1.306, 2.572, 21.615], [3.0, 9.552, 14.736], [0.167, 4.366, 19.996], [5.413, 9.555, 17.942], [4.189, 7.876, 18.479], [5.143, 4.314, 22.103], [0.606, 5.027, 12.777], [1.408, 2.538, 19.577], [0.342, 2.842, 17.898], [4.029, 2.565, 21.815], [1.302, 9.563, 21.612], [8.952, 4.313, 23.622], [5.138, 0.812, 22.096], [8.404, 3.716, 16.627], [9.323, 7.802, 18.238], [1.259, 4.315, 23.577], [5.35, 0.67, 19.956], [9.276, 6.065, 21.812], [1.472, 2.583, 16.161], [5.111, 2.791, 11.804], [3.725, 1.566, 12.754], [8.528, 2.73, 13.84], [4.558, 4.012, 14.956], [2.116, 8.0, 14.074], [9.466, 0.549, 18.01], [0.419, 8.567, 14.934], [0.171, 0.747, 19.863], [5.041, 2.525, 18.06], [4.418, -0.027, 13.737], [9.867, 1.326, 14.418], [2.894, 6.318, 17.894], [2.8, 1.159, 16.626], [0.698, 4.298, 15.279], [8.287, 9.383, 17.811], [5.876, 3.404, 13.515], [7.966, 7.7, 19.667], [9.181, 4.566, 13.23], [0.518, 4.4, 10.961], [1.79, 5.534, 16.508], [7.232, 9.821, 12.996], [9.219, 10.326, 13.4], [6.605, 2.54, 19.593]]}, "run_times": ["melt and quench of 2 cells with the learned potential PET-MAD, 64 runs (168 atoms): 2,048 to 5,435 s each on 4 vCPUs (AMD EPYC, Intel Xeon).", "r²SCAN relaxation, 128 runs (168 atoms): 111 to 1,016 s each on 16 vCPUs (AMD EPYC, Intel Xeon).", "HSE06 single point, 4 runs (168 atoms): 385 to 671 s each on 16 vCPUs (AMD EPYC, Intel Xeon)."]}